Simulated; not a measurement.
{"formula": "Ba3Sn5", "space_group": "Fdd2", "property": "Mössbauer parameters", "of": {"nucleus": "119Sn"}, "method": {"name": "r²SCAN", "program": "dft", "known_error": "In our tests its isomer shifts missed 27 measured ones by 0.12 mm/s on average, and its splittings were typically a quarter off, and too large for tin(II)."}, "notes": ["The parameters are for atoms at rest. Velocities are for the γ ray of 23.87 keV. The splitting has the sign of eQVzz, for the excited level's tabulated quadrupole moment Q of −132 mb (Stone, IAEA, INDC(NDS)-0833, 2021). A site's number counts its element's sites in the structure's order.", "The isomer shift is against CaSnO₃ or SnO₂, from the density at the nucleus by a straight line that is fitted to the measured shifts of 27 sites. How well it ranks similar crystals hasn't been tested.", "Spin–orbit coupling is left out, which can move the gradients at and beside Sn. In our tests it moved some heavy elements' by next to nothing, and Bi's in Bi₂Se₃ by over half."], "caution": "The crystal's structure or ground state is in some doubt; see the notes after the results.", "values": {"sites": {"Sn1": {"isomer_shift_mm_per_s": 2.36, "quadrupole_splitting_mm_per_s": 0.92, "Vzz_1e21_V_per_m2": -10.6, "asymmetry": 0.59, "Vzz_axis": "at 80° to its shortest bond (to Sn)"}, "Sn2": {"isomer_shift_mm_per_s": 2.26, "quadrupole_splitting_mm_per_s": 1.65, "Vzz_1e21_V_per_m2": -19.5, "asymmetry": 0.35, "Vzz_axis": "at 89° to its shortest bond (to Sn)"}, "Sn3": {"isomer_shift_mm_per_s": 1.96, "quadrupole_splitting_mm_per_s": 0.89, "Vzz_1e21_V_per_m2": -10.7, "asymmetry": 0.27, "Vzz_axis": "at 87° to its shortest bond (to Sn)"}}, "mean_isomer_shift_mm_per_s": 2.16}, "structure": {"cell": {"a": 6.973, "b": 21.027, "c": 16.549}, "sites": [["Ba", "8a", 0, 0, 0], ["Ba", "16b", 0.0123, 0.1704, 0.4998], ["Sn", "8a", 0, 0, 0.5648], ["Sn", "16b", 0.0035, 0.3336, 0.5866], ["Sn", "16b", 0.0202, 0.1677, 0.9142]], "relaxed_in": "r²SCAN", "starting_structure": "a calculated one from the Alexandria database"}, "ground_state": {"method": "r²SCAN", "program": "dft", "energy_above_hull_meV_per_atom": 56, "magnetic_order": "none"}, "notes_on_the_results": {"notes": ["By Löwdin's projections, Sn1's valence shell holds 1.49 s and 2.72 p electrons, of which the p orbital along the axis of Vzz holds 1.03 electrons, and the two across it 0.85 each on average; Sn2's valence shell holds 1.46 s and 2.81 p electrons, of which the p orbital along the axis of Vzz holds 1.13 electrons, and the two across it 0.84 each on average; Sn3's valence shell holds 1.33 s and 2.83 p electrons, of which the p orbital along the axis of Vzz holds 1.11 electrons, and the two across it 0.86 each on average. These counts move charge from anions to cations, so they compare only between sites with like neighbours, and to about 0.03 electron. In our tests such counts followed large changes of a gradient, but not always those of about 10%. In a few test crystals an s electron was worth about +3.6 mm/s of shift, and a p electron −0.4.", "The remaining notes are on the crystal's structure and ground state.", "Another structure of this formula, a measured one (COD 1537176) in space group Cmcm, lies 45 meV per atom below the crystal."]}, "run_times": {"this_property": ["r²SCAN single point with electric field gradients, 2 runs (16 atoms): 41 s (160 k-points) and 88 s (324 k-points) on 16 vCPUs (Intel Xeon).", "r²SCAN single point (16 atoms, 160 k-points): 47 s on 16 vCPUs (Intel Xeon).", "Together these used 47 vCPU-minutes."]}}